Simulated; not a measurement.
{"formula": "Cu2Zn0.625Mg0.375SiS4", "space_group": "Pmn2_1", "property": "random alloy", "of": {"alloy": "Cu2Zn1-xMgxSiS4", "x": 0.375}, "method": {"name": "r²SCAN on a special quasirandom cell of 128 atoms, at 0 K and without the entropy of mixing; the gap is HSE06's without spin–orbit coupling, self-consistent on one k-point, plus what a dense mesh adds in the end members, and with degenerate band edges averaged", "program": "The DFT code, and icet 4.0 for the arrangement", "known_error": "In our tests on 80 compounds of Cu or Ag, HSE06 missed the measured gap by 0.35 eV on average, and was usually too narrow; in 15 alloys, mostly of tetrahedral semiconductors, its bowing was 0.2 eV off on average."}, "notes": ["A point with no name holds a band edge of an end member, and in the alloy may lie on a valley's slope.", "In our tests two codes' mixing energies differed by up to 1.3 meV per atom, which here would be 0.04 eV in the interaction parameter.", "The distances are means over each shared site's 4 nearest atoms.", "Coordinates of k are in the reciprocal axes of the conventional cell."], "structure": {"cell": {"a": 7.397, "b": 6.408, "c": 6.137}, "sites": [["Cu", "4b", 0.248, 0.1735, 0], [{"Zn": 0.625, "Mg": 0.375}, "2a", 0, 0.3467, 0.4904], ["Si", "2a", 0, 0.6731, 0.9905], ["S", "2a", 0, 0.3566, 0.8794], ["S", "2a", 0, 0.6859, 0.3398], ["S", "4b", 0.2338, 0.8355, 0.8703]], "relaxed_in": "r²SCAN", "starting_structure": "one between the relaxed Cu2ZnSiS4 and Cu2MgSiS4, both begun in the structure of Cu2ZnSiS4, which is a measured one from the Crystallography Open Database"}, "values": {"band_gap_eV": 2.75, "band_gap_with_spin_orbit_eV": 2.75, "gap_type": "direct", "valence_top_at": "Γ", "conduction_bottom_at": "Γ", "gaps_to_the_conduction_edge_at_other_points_eV": {"near k = (0, 0, 0.4)": 3.07, "near k = (0, 0, 0.22)": 3.08}, "bowing_at_this_x_eV": 0.31, "end_members_gaps_in_this_structure_eV": {"Cu2ZnSiS4": 2.67, "Cu2MgSiS4": 3.07}, "mixing_energy_meV_per_atom": 1.3, "interaction_parameter_eV_per_shared_site": 0.043, "formation_energy_eV_per_atom": -0.74, "density_g_per_cm3": 3.81, "volume_Å3_per_atom": 18.18, "volume_above_vegards_law_percent": 0.0, "mean_nearest_neighbour_distances_Å": {"Zn–S": 2.36, "Mg–S": 2.45}}, "ground_state": {"method": "r²SCAN", "program": "dft", "energy_above_hull_meV_per_atom": 3}, "notes_on_the_results": {"notes": ["The structure is the supercell's average, in Cu2ZnSiS4's symmetry, and the atoms lie up to 0.09 Å from its sites. A learned potential took the relaxation's first steps, and DFT finished it.", "The formation energy is relative to fcc Cu, hcp Mg, hcp Zn, diamond Si and orthorhombic S₈."]}, "run_times": {"this_property": ["r²SCAN single point, 2 runs (16 atoms): 17 s (150 k-points) and 30 s (36 k-points, spin-polarised) on 4 vCPUs (AMD EPYC).", "r²SCAN relaxation (16 atoms, 36 k-points, 4 steps): 11 s on 4 vCPUs (AMD EPYC).", "r²SCAN single point with band energies (16 atoms, 36 k-points, bands at 72 k-points): 8 s on 16 vCPUs (AMD EPYC).", "r²SCAN single point with band energies (16 atoms, 36 k-points, bands at 4 k-points): 16 s on 4 vCPUs (AMD EPYC).", "The learned potential PET-MAD, first guess at the structure, which DFT may not use (16 atoms): 14 s on 4 vCPUs (AMD EPYC).", "r²SCAN single point, 4 runs (16 atoms): from 23 s (36 k-points, spin-polarised) to 33 s (64 k-points) on 4 vCPUs (AMD EPYC), summing to 1.8 min.", "r²SCAN relaxation (16 atoms, 36 k-points, 5 steps): 21 s on 4 vCPUs (AMD EPYC).", "r²SCAN relaxation (128 atoms, 2×2×2 k-mesh, 4 steps): 1.8 min on 16 vCPUs (AMD EPYC).", "r²SCAN single point with band energies, 2 runs: 12 s (16 atoms, 36 k-points, bands at 72 k-points) and 54 s (128 atoms, 1 k-point, bands at 4 k-points) on 16 vCPUs (AMD EPYC).", "r²SCAN single point with band energies, 3 runs (16 atoms, bands at 4 k-points): from 9 s to 14 s (both of those: 8 k-points) on 4 vCPUs (AMD EPYC), summing to 36 s.", "The learned potential PET-MAD, relaxations of the shaken end members, with the choice of their supercell (128 atoms): 54 s on 4 vCPUs (AMD EPYC).", "HSE06 single point with band energies, 4 runs (16 atoms, bands at 4 k-points): from 26 s to 40 s (both of those: 36 k-points) on 16 vCPUs (AMD EPYC), summing to 2.1 min.", "icet and the learned potential PET-MAD, search for a special quasirandom structure, and its relaxation to start DFT from (128 atoms): 50 s on 4 vCPUs (AMD EPYC).", "r²SCAN+SOC single point with band energies, 2 runs (16 atoms, 8 k-points, bands at 4 k-points): 27 to 36 s each on 4 vCPUs (AMD EPYC).", "HSE06 single point with unfolded bands (128 atoms, 1 k-point, bands at 4 k-points): 44 min on 32 vCPUs (AMD EPYC).", "Together these used 25 vCPU-hours.", "Its runs, timed or not, include those on its pure end members."]}}